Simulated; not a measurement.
{"formula": "YCrO4", "space_group": "I4_1/amd", "property": "the elastic constants, and the bulk, shear and Young's moduli", "method": {"name": "small strains, starting from the crystal as relaxed in RPBE", "program": "our DFT code", "run_in": "RPBE", "as_run": ["Our DFT code strained the relaxed crystal, in RPBE."], "by_quantity": ["bulk modulus: RPBE, Hill's mean"], "in_general": "The cell is strained slightly along each independent direction, its atoms are relaxed, and the elastic constants are read from the stresses, in the ground state's own method and magnetic order. The moduli are Hill's means for a dense polycrystal at 0 K. They say how a perfect crystal gives at first, and nothing of when it yields or breaks. Our DFT code, VASP or ABINIT gives the forces and stresses, and our own scripts fit the constants to them. Outside our DFT code they also relax the atoms, and they correct VASP's stress for its cutoff.", "caveats": ["The ground state's runs didn't search the filling of the open d or f shell, so a state of lower energy, perhaps with a gap, may have been missed."]}, "notes": ["Our DFT code strained the relaxed crystal, in RPBE."], "values": {"bulk_modulus_in_GPa": 111, "shear_modulus_in_GPa": 43, "Young's_modulus_in_GPa": 114}, "structure": {"origin_choice": 2, "cell": {"a": 7.256, "c": 6.317}, "sites": [["Y", "4a", 0, 0.75, 0.125], ["Cr", "4b", 0, 0.25, 0.375], ["O", "16h", 0, 0.0682, 0.2017]], "relaxed_in": "RPBE", "starting_structure": "a measured one from the Crystallography Open Database"}, "notes_on_the_results": {"notes": ["Elastic constants in GPa (atoms relaxed under strains of about 2%, x along a and y in the plane of a and b, averaged over magnetic domains): C₁₁ = 177, C₁₂ = 47.1, C₁₃ = 78.3, C₃₃ = 268, C₄₄ = 43.2, C₆₆ = 16.8.", "A polycrystal, by Hill's mean: bulk modulus 111 GPa, shear modulus 42.7 GPa, Young's modulus 114 GPa, Poisson's ratio 0.33."]}, "run_times": {"this_calculation": ["Our DFT code, RPBE relaxation in a fixed cell for the elastic constants, 7 runs (12 atoms, 11×11×11 k-mesh, spin-polarised): from 66 s (3 steps) to 3.8 min (8 steps) on 16 vCPUs, summing to 15 min."]}}